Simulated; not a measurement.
{"series": "The hop of an interstitial vanadium in crystals with a gap, at the charge +3", "what_changes": "the host", "about": "These values are gathered from the members' own records, and the series may have further members that aren't given here. A pair of members is compared in the methods that have both. The methods disagree on it if two put it in opposite orders, each by more than any stated margin, and it's otherwise too close to tell if one is within that margin. Signs are counted likewise. A percentage is null where the mean size is within the margin. Agreement between methods doesn't show that they're right.", "quantities": [{"quantity": "the migration volume, in Å³", "methods_and_checks": ["Plane-wave PAW DFT, from supercells' stresses, with each method on its own lattice. This kind missed its check against measurements. The main methods missed five measured migration volumes, all small, by 93% of their mean size on average. Only one was in a host with a gap, germanium, where r²SCAN has the right sign but over twice the size. No saddle's anisotropy was checked. A migration volume can depend on the supercell's size, mostly in oxides and Ge. In r²SCAN a larger supercell changed 13 of 77 migration volumes by over 10% and 0.5 Å³, with a median of 19% among those. Ten of them were among the 32 in oxides, and two among the five in Ge."], "members": [{"member": "bixbyite In2O3", "note": "The stress and the energies under pressure disagree on this volume."}, {"member": "fluorite-type CaF2", "note": "The atom that moves most is Ca.", "r²SCAN": 9.6, "HSE06": 10.1, "PBEsol": 9.5}, {"member": "rutile GeO2"}, {"member": "rutile SnO2"}, {"member": "zinc-blende InP", "HSE06": -3.6, "PBEsol": 0.1}, {"member": "θ-Al2O3", "note": "In its lowest form the added V has taken a site of Al, and the lattice nearby has made room for the Al that it ousted."}]}]}